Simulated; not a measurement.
{"series": "AlN with 8 X on cation sites, in a cell of 48 formula units, with the dopants filling whole columns along c, stress-free", "what_changes": "the element X", "about": "These values are gathered from the members' own records, and the series may have further members that aren't given here. A pair of members is compared in the methods that have both. The methods disagree on it if two put it in opposite orders, each by more than any stated margin, and it's otherwise too close to tell if one is within that margin. Signs are counted likewise. A percentage is null where the mean size is within the margin. Agreement between methods doesn't show that they're right.", "quantities": [{"quantity": "the rock salt phase's energy over the wurtzite phase's, in meV per formula unit", "methods_and_checks": ["DFT, from structures that the learned potential PET-MAD proposed. Each semilocal functional has its own relaxations, and any other method is a single point on those of r²SCAN+rVV10. Rock salt's cations are always quasi-random. The nearest checks against measurements follow, for r²SCAN+rVV10. The dopant's share past which rock salt is lower than wurtzite, against where it first appears in films: 33% off on 4 values (mark 25%). This missed our marks. It's 49% against 35 to 40% in AlScN, 37% against 58% in ZnMgO, and 19% against 30% in AlCrN."], "members": [{"member": "Sc", "r²SCAN+rVV10": 225.9, "r²SCAN": 269.5, "PBEsol": 134.8, "LDA": 116.3, "HSE06": 223.4}, {"member": "B", "r²SCAN+rVV10": 428.5, "r²SCAN": 453.6, "PBEsol": 366.5, "LDA": 366.2, "HSE06": 428.2}, {"member": "Y", "r²SCAN+rVV10": 421.3, "r²SCAN": 461.8, "PBEsol": 313.7, "LDA": 309.1, "HSE06": 415.9}, {"member": "La", "note": "No value, as the rock salt phase distorted past our own limit of 0.40 Å rms."}, {"member": "In", "r²SCAN+rVV10": 488.6, "r²SCAN": 532.7, "PBEsol": 405.1, "LDA": 401.5, "HSE06": 496.4}], "agreement": {"margin": 2.0, "all methods": {"on_each_member's_sign": {"agree": 4, "disagree": 0}, "on_each_pair's_order": {"agree": 5, "disagree": 1}}, "r²SCAN against r²SCAN+rVV10": {"on_each_member's_sign": {"agree": 4, "disagree": 0}, "on_each_pair's_order": {"agree": 5, "disagree": 1}, "mean_difference": 38.3, "mean_absolute_difference_as_percent_of_the_mean_size": 9.8, "mean_absolute_difference_in_changes_between_members_as_percent_of_their_mean_size": 7.6}, "PBEsol against r²SCAN+rVV10": {"on_each_member's_sign": {"agree": 4, "disagree": 0}, "on_each_pair's_order": {"agree": 6, "disagree": 0}, "mean_difference": -86.1, "mean_absolute_difference_as_percent_of_the_mean_size": 22.0, "mean_absolute_difference_in_changes_between_members_as_percent_of_their_mean_size": 18.2}, "LDA against r²SCAN+rVV10": {"on_each_member's_sign": {"agree": 4, "disagree": 0}, "on_each_pair's_order": {"agree": 6, "disagree": 0}, "mean_difference": -92.8, "mean_absolute_difference_as_percent_of_the_mean_size": 23.7, "mean_absolute_difference_in_changes_between_members_as_percent_of_their_mean_size": 21.7}, "HSE06 against r²SCAN+rVV10": {"on_each_member's_sign": {"agree": 4, "disagree": 0}, "on_each_pair's_order": {"agree": 6, "disagree": 0}, "mean_difference": -0.1, "mean_absolute_difference_as_percent_of_the_mean_size": 1.0, "mean_absolute_difference_in_changes_between_members_as_percent_of_their_mean_size": 5.3}}}, {"quantity": "the wurtzite phase's gap, in eV", "methods_and_checks": ["DFT, from structures that the learned potential PET-MAD proposed. Each semilocal functional has its own relaxations, and any other method is a single point on those of r²SCAN+rVV10. The gap counts a defect's level. The nearest checks against measurements follow. The HSE06 gap, against AlScN, AlBN, AlYN and ZnMgO films: 12% off on 13 values (mark 10%); the changes are 39% off; 7 of 8 go the right way. This missed our marks."], "members": [{"member": "Sc", "r²SCAN+rVV10": 3.98, "r²SCAN": 3.99, "PBEsol": 3.5, "LDA": 3.49, "HSE06": 4.89}, {"member": "B", "r²SCAN+rVV10": 5.15, "r²SCAN": 5.16, "PBEsol": 4.39, "LDA": 4.68, "HSE06": 5.92}, {"member": "Y", "r²SCAN+rVV10": 3.73, "r²SCAN": 3.76, "PBEsol": 3.25, "LDA": 3.23, "HSE06": 4.53}, {"member": "La", "r²SCAN+rVV10": 2.95, "r²SCAN": 2.97, "PBEsol": 2.49, "LDA": 2.54, "HSE06": 3.73}, {"member": "In", "r²SCAN+rVV10": 3.49, "r²SCAN": 3.49, "PBEsol": 2.91, "LDA": 3.12, "HSE06": 4.28}], "agreement": {"margin": 0.03, "all methods": {"on_each_member's_sign": {"agree": 5, "disagree": 0}, "on_each_pair's_order": {"agree": 10, "disagree": 0}}, "r²SCAN against r²SCAN+rVV10": {"on_each_member's_sign": {"agree": 5, "disagree": 0}, "on_each_pair's_order": {"agree": 10, "disagree": 0}, "mean_difference": 0.014, "mean_absolute_difference_as_percent_of_the_mean_size": 0.4, "mean_absolute_difference_in_changes_between_members_as_percent_of_their_mean_size": 1.4}, "PBEsol against r²SCAN+rVV10": {"on_each_member's_sign": {"agree": 5, "disagree": 0}, "on_each_pair's_order": {"agree": 10, "disagree": 0}, "mean_difference": -0.552, "mean_absolute_difference_as_percent_of_the_mean_size": 14.3, "mean_absolute_difference_in_changes_between_members_as_percent_of_their_mean_size": 14.3}, "LDA against r²SCAN+rVV10": {"on_each_member's_sign": {"agree": 5, "disagree": 0}, "on_each_pair's_order": {"agree": 10, "disagree": 0}, "mean_difference": -0.448, "mean_absolute_difference_as_percent_of_the_mean_size": 11.6, "mean_absolute_difference_in_changes_between_members_as_percent_of_their_mean_size": 7.0}, "HSE06 against r²SCAN+rVV10": {"on_each_member's_sign": {"agree": 5, "disagree": 0}, "on_each_pair's_order": {"agree": 10, "disagree": 0}, "mean_difference": 0.81, "mean_absolute_difference_as_percent_of_the_mean_size": 21.0, "mean_absolute_difference_in_changes_between_members_as_percent_of_their_mean_size": 6.1}}}, {"quantity": "the barrier to uniform reversal by the layered hexagonal structure, in meV per formula unit", "methods_and_checks": ["DFT, from structures that the learned potential PET-MAD proposed. Each semilocal functional has its own relaxations, and any other method is a single point on those of r²SCAN+rVV10. A barrier is its top over the starting state, so it leaves out the larger climb from any lower structure on the way. Barriers have no measured values. The nearest checks against measurements follow, for r²SCAN+rVV10. The steepest slope of a uniform reversal's energy against its polarisation, in stress-free cells, against alloy films' coercive fields: 4.0 times as large on 9 values (mark 50%). This missed our marks. In clamped AlScN it's 6 times. Films switch by nuclei and moving walls. That slope's relative changes, against those of coercive fields: the changes are 39% off; 12 of 14 go the right way. This met our marks."], "members": [{"member": "Sc", "r²SCAN+rVV10": 166.9, "r²SCAN": 176.6, "PBEsol": 129.6, "LDA": 125.7, "HSE06": 163.0}, {"member": "B", "r²SCAN+rVV10": 390.9, "r²SCAN": 397.3, "PBEsol": 357.8, "LDA": 362.8, "HSE06": 395.2}, {"member": "Y", "r²SCAN+rVV10": 303.5, "r²SCAN": 311.3, "PBEsol": 252.4, "LDA": 257.7, "HSE06": 293.8}, {"member": "La", "r²SCAN+rVV10": 348.7, "r²SCAN": 357.3, "PBEsol": 293.6, "LDA": 295.0, "HSE06": 348.2}, {"member": "In", "r²SCAN+rVV10": 329.1, "r²SCAN": 338.5, "PBEsol": 294.6, "LDA": 299.1, "HSE06": 329.3}], "agreement": {"margin": 2.0, "all methods": {"on_each_member's_sign": {"agree": 5, "disagree": 0}, "on_each_pair's_order": {"agree": 9, "disagree": 1}}, "r²SCAN against r²SCAN+rVV10": {"on_each_member's_sign": {"agree": 5, "disagree": 0}, "on_each_pair's_order": {"agree": 10, "disagree": 0}, "mean_difference": 8.38, "mean_absolute_difference_as_percent_of_the_mean_size": 2.7, "mean_absolute_difference_in_changes_between_members_as_percent_of_their_mean_size": 1.7}, "PBEsol against r²SCAN+rVV10": {"on_each_member's_sign": {"agree": 5, "disagree": 0}, "on_each_pair's_order": {"agree": 9, "disagree": 0, "too_close_to_tell": 1}, "mean_difference": -42.2, "mean_absolute_difference_as_percent_of_the_mean_size": 13.7, "mean_absolute_difference_in_changes_between_members_as_percent_of_their_mean_size": 12.3}, "LDA against r²SCAN+rVV10": {"on_each_member's_sign": {"agree": 5, "disagree": 0}, "on_each_pair's_order": {"agree": 9, "disagree": 1}, "mean_difference": -39.8, "mean_absolute_difference_as_percent_of_the_mean_size": 12.9, "mean_absolute_difference_in_changes_between_members_as_percent_of_their_mean_size": 13.6}, "HSE06 against r²SCAN+rVV10": {"on_each_member's_sign": {"agree": 5, "disagree": 0}, "on_each_pair's_order": {"agree": 10, "disagree": 0}, "mean_difference": -1.92, "mean_absolute_difference_as_percent_of_the_mean_size": 1.2, "mean_absolute_difference_in_changes_between_members_as_percent_of_their_mean_size": 6.5}}}, {"quantity": "the barrier on the lowest free path found, in meV per formula unit", "methods_and_checks": ["DFT, from structures that the learned potential PET-MAD proposed. Each semilocal functional has its own relaxations, and any other method is a single point on those of r²SCAN+rVV10. A barrier is its top over the starting state, so it leaves out the larger climb from any lower structure on the way. On a free path the rows of atoms needn't reverse in step, so its barrier depends on the cell's size. The main method is r²SCAN+rVV10. The other methods have only the saddle that is highest in the main one. Barriers have no measured values. The nearest checks against measurements follow, for r²SCAN+rVV10. The steepest slope of a uniform reversal's energy against its polarisation, in stress-free cells, against alloy films' coercive fields: 4.0 times as large on 9 values (mark 50%). This missed our marks. In clamped AlScN it's 6 times. Films switch by nuclei and moving walls. That slope's relative changes, against those of coercive fields: the changes are 39% off; 12 of 14 go the right way. This met our marks."], "members": [{"member": "Sc", "r²SCAN+rVV10": 81.7, "r²SCAN": 79.0, "PBEsol": 78.4, "LDA": 81.2, "HSE06": 78.7}, {"member": "B", "r²SCAN+rVV10": 90.1, "r²SCAN": 87.0, "PBEsol": 87.5, "LDA": 91.2, "HSE06": 87.7}, {"member": "Y", "r²SCAN+rVV10": 76.5, "r²SCAN": 73.6, "PBEsol": 74.2, "LDA": 77.2, "HSE06": 73.0}, {"member": "La", "r²SCAN+rVV10": 85.3, "r²SCAN": 80.9, "PBEsol": 81.8, "LDA": 86.2, "HSE06": 80.0}, {"member": "In", "r²SCAN+rVV10": 99.0, "r²SCAN": 95.5, "PBEsol": 95.4, "LDA": 99.8, "HSE06": 95.9}], "agreement": {"margin": 2.0, "all methods": {"on_each_member's_sign": {"agree": 5, "disagree": 0}, "on_each_pair's_order": {"agree": 9, "disagree": 0, "too_close_to_tell": 1}}, "r²SCAN against r²SCAN+rVV10": {"on_each_member's_sign": {"agree": 5, "disagree": 0}, "on_each_pair's_order": {"agree": 9, "disagree": 0, "too_close_to_tell": 1}, "mean_difference": -3.32, "mean_absolute_difference_as_percent_of_the_mean_size": 3.8, "mean_absolute_difference_in_changes_between_members_as_percent_of_their_mean_size": 7.5}, "PBEsol against r²SCAN+rVV10": {"on_each_member's_sign": {"agree": 5, "disagree": 0}, "on_each_pair's_order": {"agree": 10, "disagree": 0}, "mean_difference": -3.06, "mean_absolute_difference_as_percent_of_the_mean_size": 3.5, "mean_absolute_difference_in_changes_between_members_as_percent_of_their_mean_size": 6.6}, "LDA against r²SCAN+rVV10": {"on_each_member's_sign": {"agree": 5, "disagree": 0}, "on_each_pair's_order": {"agree": 10, "disagree": 0}, "mean_difference": 0.6, "mean_absolute_difference_as_percent_of_the_mean_size": 0.9, "mean_absolute_difference_in_changes_between_members_as_percent_of_their_mean_size": 6.4}, "HSE06 against r²SCAN+rVV10": {"on_each_member's_sign": {"agree": 5, "disagree": 0}, "on_each_pair's_order": {"agree": 9, "disagree": 0, "too_close_to_tell": 1}, "mean_difference": -3.46, "mean_absolute_difference_as_percent_of_the_mean_size": 4.0, "mean_absolute_difference_in_changes_between_members_as_percent_of_their_mean_size": 11.8}}}, {"quantity": "the polarisation that reverses by the layered hexagonal structure, in μC/cm²", "methods_and_checks": ["DFT, from structures that the learned potential PET-MAD proposed. Each semilocal functional has its own relaxations, and any other method is a single point on those of r²SCAN+rVV10. The nearest checks against measurements follow, for r²SCAN+rVV10. The polarisation, against the remanent one of AlScN, AlBN, AlYN, AlGdN, GaScN and ZnMgO films: 7% off on 15 values (mark 10%); the changes are 37% off; 6 of 6 go the right way. This met our marks."], "members": [{"member": "Sc", "r²SCAN+rVV10": 122.4, "r²SCAN": 122.4, "PBEsol": 121.4, "LDA": 123.0}, {"member": "B", "r²SCAN+rVV10": 141.1, "r²SCAN": 140.9, "PBEsol": 139.7, "LDA": 142.0}, {"member": "Y", "r²SCAN+rVV10": 118.6, "r²SCAN": 118.4, "PBEsol": 117.5, "LDA": 119.2}, {"member": "La", "r²SCAN+rVV10": 120.9, "r²SCAN": 120.4, "PBEsol": 120.0, "LDA": 122.1}, {"member": "In", "r²SCAN+rVV10": 129.3, "r²SCAN": 129.0, "PBEsol": 128.9, "LDA": 131.2}], "agreement": {"margin": 0.3, "all methods": {"on_each_member's_sign": {"agree": 5, "disagree": 0}, "on_each_pair's_order": {"agree": 10, "disagree": 0}}, "r²SCAN against r²SCAN+rVV10": {"on_each_member's_sign": {"agree": 5, "disagree": 0}, "on_each_pair's_order": {"agree": 10, "disagree": 0}, "mean_difference": -0.24, "mean_absolute_difference_as_percent_of_the_mean_size": 0.2, "mean_absolute_difference_in_changes_between_members_as_percent_of_their_mean_size": 2.1}, "PBEsol against r²SCAN+rVV10": {"on_each_member's_sign": {"agree": 5, "disagree": 0}, "on_each_pair's_order": {"agree": 10, "disagree": 0}, "mean_difference": -0.96, "mean_absolute_difference_as_percent_of_the_mean_size": 0.8, "mean_absolute_difference_in_changes_between_members_as_percent_of_their_mean_size": 4.1}, "LDA against r²SCAN+rVV10": {"on_each_member's_sign": {"agree": 5, "disagree": 0}, "on_each_pair's_order": {"agree": 10, "disagree": 0}, "mean_difference": 1.04, "mean_absolute_difference_as_percent_of_the_mean_size": 0.8, "mean_absolute_difference_in_changes_between_members_as_percent_of_their_mean_size": 6.0}}}]}